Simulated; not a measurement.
{"formula": "LiAgF4", "space_group": "C2/c", "property": "effective masses", "method": {"name": "r²SCAN without spin–orbit coupling or phonons, as the bare bands' conductivity masses, averaged over each edge's carriers at 300 K", "program": "The DFT code and BoltzTraP2 26.3.1"}, "notes": ["A carrier's mass is the harmonic mean over directions.", "The distance to the next band is the least at one k-point, among the states within 0.1 eV of the edge.", "Coordinates of k are in the reciprocal axes of the conventional cell.", "The remaining notes are on the crystal's structure and ground state.", "In our tests on oxides and fluorides of Cu or Ag that is beyond divalent, the gap in r²SCAN was typically 45 to 65% narrower than HSE06's, which may itself be too wide."], "caution": "Some of these results are doubtful; see the notes after them.", "values": {"electron_mass_mₑ": 4.3, "electron_masses_by_direction_mₑ": {"at 21° from [101]": 2.0, "along b": 7.7, "at 23° from [10−1]": 15}, "electron_density_of_states_mass_mₑ": 12, "effective_density_of_conduction_states_at_300_K_per_cm3": 1.1e+21, "conduction_bottom_at": "Γ", "distance_to_the_next_conduction_band_eV": 0.0, "hole_mass_mₑ": 3.1, "hole_masses_by_direction_mₑ": {"along b": 2.0, "at 30° from [101]": 4.0, "at 14° from [10−1]": 4.6}, "hole_density_of_states_mass_mₑ": 4.5, "effective_density_of_valence_states_at_300_K_per_cm3": 2.4e+20, "valence_top_at": "zone-boundary point k = (1, 0, 0)", "distance_to_the_next_valence_band_eV": 0.04}, "structure": {"cell": {"a": 10.861, "b": 5.887, "c": 4.871, "beta": 112.76}, "sites": [["Li", "4e", 0, 0.1692, 0.25], ["Ag", "4c", 0.25, 0.25, 0], ["F", "8f", 0.1087, 0.1034, 0.6751], ["F", "8f", 0.1304, 0.3655, 0.1731]], "relaxed_in": "r²SCAN", "starting_structure": "a calculated one from the Materials Project"}, "ground_state": {"method": "r²SCAN", "program": "dft", "energy_above_hull_meV_per_atom": 0, "magnetic_order": "none"}, "notes_on_the_results": {"notes": ["The gap of these bands, 1.79 eV, is well under HSE06's with spin–orbit coupling, 3.39, so their edges may be other states than the real ones, or have other shapes."], "on_the_method": {"known_error": "We have no test on bands as narrow as its electrons' and holes', whose masses depend strongly on the functional, and whose real carriers often hop as small polarons."}}, "run_times": {"this_property": ["r²SCAN single point with band energies, 5 runs (12 atoms, 72 k-points): from 6 s (bands at 114 k-points) to 11 s (bands at 320 k-points) on 16 vCPUs (AMD EPYC), summing to 45 s.", "BoltzTraP2, band interpolation and Boltzmann transport (12 atoms, 6 bands, 652 irreducible k-points): 10 s on 4 vCPUs (Intel Xeon).", "Together these used 13 vCPU-minutes."]}}